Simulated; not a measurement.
{"formula": "NiFeO(PO4)", "space_group": "Pnma", "property": "band gap and magnetic moments under pressure", "method": {"name": "r²SCAN+U (U = 2.4 eV on Ni and 2.5 eV on Fe), from cells of slightly less and more volume with the shape and atoms relaxed, at 0 K", "program": "dft", "known_error": "In our tests of r²SCAN on nine mostly stiff crystals without moments, the gap's dE/d ln V was on average 1.0 eV from the measured one and its dE/dP 7 meV per GPa, though a soft crystal's error per GPa can be many times that, and those tests say nothing of a magnet's slopes."}, "notes": ["The remaining notes are on the crystal's structure and ground state.", "In our tests on oxides, the gap in r²SCAN with a U missed measured ones by 0.5 eV on average, and was about as often too wide as too narrow.", "r²SCAN+U can choose the wrong magnetic order, or give one to a crystal that really has none."], "caution": "Some of these results are doubtful; see the notes after them.", "structure": {"cell": {"a": 7.203, "b": 6.402, "c": 7.507}, "sites": [["Ni", "4a", 0, 0, 0], ["Fe", "4c", 0.1426, 0.25, 0.2924], ["P", "4c", 0.3699, 0.25, 0.8567], ["O", "4c", 0.0421, 0.25, 0.5268], ["O", "4c", 0.1923, 0.25, 0.9725], ["O", "4c", 0.3976, 0.25, 0.3535], ["O", "8d", 0.1327, 0.5568, 0.235]], "relaxed_in": "r²SCAN+U (U = 2.4 eV on Ni and 2.5 eV on Fe)", "starting_structure": "a measured one from the Crystallography Open Database"}, "values": {"gap_slope_with_pressure_meV_per_GPa": 2.1, "gap_slope_with_log_volume_eV": -0.32, "least_direct_gap_slope_with_log_volume_eV": -0.27, "log_moment_slope_with_log_volume": 0.06, "hydrostatic_bulk_modulus_GPa": 151}, "ground_state": {"method": "r²SCAN+U", "program": "dft", "energy_above_hull_meV_per_atom": 0, "band_gap_eV": 2.48, "magnetic_order": "antiferromagnetic"}, "notes_on_the_results": {"notes": ["With 2% less and more volume (steps of 0.02 in ln V), and the shape and atoms relaxed, in the same magnetic order, the pressure changes by +3.17 and −2.86 GPa, which is a bulk modulus of 151 GPa. Each 1% of volume changes a by 0.33%, b by 0.20% and c by 0.46%.", "The r²SCAN+U gap changes by +5 meV when squeezed and by −8 meV when stretched, so dE/d ln V is −0.32 eV and dE/dP is 2.1 meV per GPa.", "The least direct gap changes by +3 meV when squeezed and by −8 meV when stretched, so its dE/d ln V is −0.27 eV and its dE/dP is 1.8 meV per GPa. The two sides differ, so that slope is rough.", "The integral of the spin density's size, which is 0.83 μB per atom, changes by −0.12% when squeezed and by +0.11% when stretched, so d ln m/d ln V is 0.06.", "A slope of under 1 eV in the volume is within the method's error, so even its sign is unsure."]}, "run_times": {"this_property": ["r²SCAN+U relaxation in a fixed cell, 8 runs (32 atoms, 120 k-points, spin-polarised): from 47 s (2 steps) to 1.9 min (6 steps) on 16 vCPUs (AMD EPYC), summing to 11 min.", "r²SCAN+U single point with band energies, 3 runs (32 atoms, 120 k-points, bands at 60 k-points, spin-polarised): 33 to 58 s each on 16 vCPUs (AMD EPYC), summing to 2.4 min.", "Together these used 3.5 vCPU-hours."]}}